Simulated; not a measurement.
{"formula": "Ta2Ru5Rh", "space_group": "Pbam", "property": "plasma frequency and Fermi velocity", "method": {"name": "r²SCAN", "program": "The DFT code and BoltzTraP2 26.3.1", "known_error": "In our tests on 28 metals, its plasma frequencies missed the measured ones by 13% in the median and were mostly too high, most of all in the magnets Fe and FeSn, at 1.7 and 2.6 times the measured."}, "notes": ["The sums over the Fermi surface are at 300 K, without spin–orbit coupling. The plasma frequency is Drude's, unscreened. All electrons are taken to have one mean free path λ, which isn't calculated. Correlations that make electrons heavier are left out."], "caution": "Some of these results are doubtful; see the notes after them.", "structure": {"cell": {"a": 5.473, "b": 10.948, "c": 3.869}, "sites": [["Ta", "4g", 0.2487, 0.374, 0], ["Ru", "2b", 0, 0, 0.5], ["Ru", "4g", 0.2468, 0.1254, 0], ["Ru", "4h", 0.004, 0.7493, 0.5], ["Rh", "2d", 0, 0.5, 0.5]], "relaxed_in": "r²SCAN", "starting_structure": "a calculated one from the Alexandria database"}, "values": {"plasma_frequency_eV": 5.91, "rms_fermi_velocity_1e5_m_per_s": 4.45, "resistivity_times_mean_free_path_1e-16_ohm_m2": 6.89, "lowest_plasma_frequency_eV": 5.55, "highest_plasma_frequency_eV": 6.43, "resistivity_times_mean_free_path_along_best_axis_1e-16_ohm_m2": 5.84, "resistivity_times_mean_free_path_along_worst_axis_1e-16_ohm_m2": 7.71}, "ground_state": {"method": "r²SCAN", "program": "dft", "energy_above_hull_meV_per_atom": 54, "magnetic_order": "none"}, "notes_on_the_results": {"notes": ["The plasma frequency is 6.43 eV along c, 5.73 along a and 5.55 along b, with a root mean square of 5.91. On their own k-mesh, these sums have 0.98 states per eV and atom at the Fermi level.", "The resistivity times λ is 5.84 × 10⁻¹⁶ Ω m² along c, 7.46 along a and 7.71 along b, with a harmonic mean of 6.89.", "A check of the slopes at some points suggests that the interpolation makes the plasma frequency about 4% too low."]}, "run_times": {"this_property": ["r²SCAN single point with band energies, 49 runs (16 atoms, 180 k-points): from 15 s (bands at 64 k-points) to 85 s (bands at 652 k-points) on 16 vCPUs, summing to 42 min.", "BoltzTraP2, band interpolation and Boltzmann transport, 5 runs (16 atoms, 18 bands): from 4 s (64 irreducible k-points) to 43 s (2,699 irreducible k-points) on 4 vCPUs (Intel Xeon), summing to 67 s.", "BoltzTraP2, band interpolation and Boltzmann transport, 2 runs (16 atoms, 18 bands): 4.3 min (7,281 irreducible k-points) and 14 min (15,004 irreducible k-points) on 32 vCPUs.", "Together these used 21 vCPU-hours."]}}